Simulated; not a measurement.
{"material": "R3m NiS(11-20) on Pmmn Cu₃Sn(001)", "family": "joints between two conductors", "design": {"substrate": "Cu3Sn", "film": "NiS", "fit": 1}, "method": "One abrupt interface between two stoichiometric slabs in vacuum, at 0 K, with the film strained to the substrate. Indices are on the axes of each space group's standard setting. Each crystal was relaxed beforehand in r²SCAN+rVV10 in VASP. The learned potential PET-MAD ranked its faces and endings, and with D3 chose the arrangement, and but for magnetic metals and some other magnets set the film's thinning and inner displacements and each slab's far face, which DFT holds as they are. r²SCAN+rVV10 in our DFT code (PAW, 480 eV, dipole correction) relaxed up to 6 Å on each side of the interface, and the same atoms of each slab alone, for up to three pairs of endings. The values are those of the pair with the highest work of separation less the cost of its two cuts, which is the potential's less what the bare slabs gain in DFT.", "check_against_measurements": {"summary": "The works were compared with published values for 30 pairs. The 6 pairs of solid elements, whose values rest on estimated surface energies, were 0.27 J/m² off (root mean square), but the 24 of a metal on a carbide, nitride or boride, mostly measured as liquid drops and then raised by 28% (the median by which the solid metals' calculated surface energies exceed their liquids' measured surface tensions), were 1.3 J/m² too high on average, and their differences hardly beat predicting none (1.15 against 1.26 J/m²). The work functions of 41 faces, nearly all of elements, were 0.31 eV off, and 0.11 eV too low on average. Works between other compounds, and the distance, are unchecked. About a fifth of the library was added after this comparison: most of its magnets, ordered alloys and semimetals, every crystal of over 24 atoms, and those with Pr, Nd or a noble gas.", "properties": {"work of separation": {"bar": "missed, with an error in a change of 1.18 J/m², against a bar of 0.45 and 1.44 for predicting no change", "least_change_taken_as_resolved": "1.45 J/m²"}, "contact potential": {"bar": "missed, with an error in a change of 0.41 eV, against a bar of 0.30 and 0.82 for predicting no change", "least_change_taken_as_resolved": "0.45 eV"}}}, "warnings": ["Nothing tests how far the two crystals would react in time, or whether this interface could be grown. Other faces, endings or oxygen contents can give very different values."], "substrate": {"formula": "Cu3Sn", "space_group": "Pmmn", "lattice_lengths_A": [4.282, 5.459, 4.757], "face": "(001)", "cells_in_the_ending": 1, "outer_planes_before_relaxing": "CuSn, Cu₂ at 0.9 Å, Cu₂ at 2.4 Å", "on_the_relaxed_bare_face": "each element's outermost atom lies at a depth of 0.0 Å for Sn and 0.5 Å for Cu", "bare_work_function_eV": 4.6}, "film": {"formula": "NiS", "space_group": "R3m", "lattice_lengths_A": [9.471, 9.471, 3.118], "face": "(11-20)", "cells_in_the_ending": 1, "outer_planes_before_relaxing": "Ni, S at 0.3 Å, S at 1.9 Å, Ni at 2.2 Å", "on_the_relaxed_bare_face": "each element's outermost atom lies at a depth of 0.0 Å for S and 0.6 Å for Ni", "note": "The lattice lengths are the unstrained crystal's, and the bare levels the strained film's.", "bare_work_function_eV": 5.79}, "fit": "4 cells of NiS(11-20) on 3 of Cu₃Sn(001), with [1-10-4] along [110], in 70.1 Å² and 144 atoms; the film is strained by +3.0% and −0.2% in the plane and −1.0% along its normal", "values": {"work_of_separation_J_per_m2": 1.42, "shortest_distance_across_A": 2.22, "contact_potential_eV": 1.19}, "standard_errors": {"work_of_separation_J_per_m2": 0.04, "contact_potential_eV": 0.05, "shortest_distance_across_A": 0.01}, "definitions": {"work_of_separation_J_per_m2": "The energy to part the interface into two relaxed slabs, with the film still strained.", "shortest_distance_across_A": "The shortest distance between an atom of the substrate and one of the film.", "contact_potential_eV": "The film's work function less the substrate's, on the bare faces that join.", "standard_errors": "Rough allowances for tied endings, a field in a slab, charge in r²SCAN's bands or a semimetal's gap on the k-mesh. They aren't statistical, and leave out the method's own error."}, "search": ["the learned potential PET-MAD, with D3's dispersion, relaxed 30 placings of 3 pairs of endings, and has a work of separation of 1.51 J/m² for this one", "Cu₃Sn ends, before relaxing and in one cell of its face, in CuSn, Cu₂ at 0.9 Å, Cu₂ at 2.4 Å", "NiS ends, before relaxing and in one cell of its face, in Ni, S at 0.3 Å, S at 1.9 Å, Ni at 2.2 Å"], "other_endings": ["in the same DFT with NiS ending in S, Ni at 0.3 Å, NiS at 1.6 Å, Ni at 2.8 Å, which ranks 0.13 J/m² behind: contact potential +1.08 eV and work of separation 1.33 J/m², with a bare work function of 5.68 eV for NiS and S–Cu nearest across (its joined cell's furthest atom, of S, moved 0.66 Å)", "in the same DFT with NiS ending in NiS, Ni at 1.2 Å, S at 1.6 Å, which ranks 0.18 J/m² behind: contact potential +0.85 eV and work of separation 1.27 J/m², with a bare work function of 5.45 eV for NiS and S–Cu nearest across (its joined cell's furthest atom, of S, moved 0.32 Å)", "another pair of endings ties with the first, in this ranking or in the potential's alone, so its values could have come first"], "bonding": "shortest distance across 2.22 Å (S–Cu, the film's atom first); contacts within 1.17 times their covalent radii and 0.7 Å of both atoms' shortest: S–Cu 7.1 per nm² at 2.22–2.49 Å, Ni–Sn 7.1 per nm² at 2.47–2.73 Å, Ni–Cu 8.6 per nm² at 2.49–2.76 Å", "structure": {"cell_A": [[4.282, 5.459, 0.0], [-8.564, 5.459, 0.0], [0.0, 0.0, 40.32]], "symbols": "Sn Cu Cu Cu Cu Cu Cu Sn Sn Cu Cu Cu Cu Cu Cu Sn Sn Cu Cu Cu Cu Cu Cu Sn Sn Cu Cu Cu Cu Cu Cu Sn Sn Cu Cu Cu Cu Cu Cu Sn Sn Cu Cu Cu Cu Cu Cu Sn Sn Cu Cu Cu Cu Cu Cu Sn Sn Cu Cu Cu Cu Cu Cu Sn Sn Cu Cu Cu Cu Cu Cu Sn Ni S Ni S S Ni Ni S Ni S S Ni Ni S Ni S S Ni Ni S Ni S S Ni Ni S Ni S S Ni Ni S Ni S S Ni Ni S Ni S S Ni Ni S Ni S S Ni Ni S Ni S S Ni Ni S Ni S S Ni Ni S Ni S S Ni Ni S Ni S S Ni", "substrate_atoms": 72, "positions_from_the_learned_potential_A": [[-2.14, 5.46, 6.58], [-2.14, 8.19, 6.98], [-4.28, 9.53, 7.51], [-4.28, 6.85, 7.5], [-6.42, 4.15, 9.03], [-2.14, 6.77, 9.03], [-4.28, 5.46, 9.65], [-4.28, 8.19, 9.88], [-2.14, 5.46, 11.39], [-2.14, 8.19, 11.57], [-4.28, 9.54, 12.26], [-4.28, 6.84, 12.26], [-6.42, 4.11, 13.75], [-2.14, 6.81, 13.75], [-4.3, 5.47, 14.43], [-4.3, 8.2, 14.61], [-2.13, 5.49, 16.08], [-2.15, 8.23, 16.25], [-4.28, 9.53, 17.03], [-4.3, 6.84, 16.95], [-6.38, 4.07, 18.49], [-2.12, 6.89, 18.37], [-4.18, 5.5, 19.05], [-4.24, 8.16, 19.36], [-6.42, 5.46, 6.58], [-6.42, 8.19, 6.98], [-0.0, 4.07, 7.51], [0.0, 1.39, 7.5], [2.14, 4.15, 9.03], [-6.42, 6.77, 9.03], [-0.0, 0.0, 9.65], [0.0, 2.73, 9.88], [-6.42, 5.46, 11.39], [2.14, 2.73, 11.57], [0.0, 4.08, 12.26], [0.0, 1.38, 12.26], [2.14, 4.11, 13.75], [-6.42, 6.81, 13.75], [-4.28, 10.92, 14.44], [0.02, 2.72, 14.59], [-6.44, 5.47, 16.14], [-6.42, 8.17, 16.36], [0.01, 4.07, 16.9], [-0.0, 1.37, 16.97], [2.09, 4.05, 18.56], [-6.44, 6.83, 18.56], [4.18, 5.49, 19.13], [-0.14, 2.73, 19.27], [2.14, 5.46, 6.58], [-2.14, 2.73, 6.98], [-4.28, 4.07, 7.51], [0.0, 6.85, 7.5], [-2.14, 4.15, 9.03], [2.14, 6.77, 9.03], [-0.0, 5.46, 9.65], [-4.28, 2.73, 9.88], [2.14, 5.46, 11.39], [-2.14, 2.73, 11.57], [-4.28, 4.08, 12.26], [0.0, 6.84, 12.26], [-2.14, 4.11, 13.75], [2.14, 6.81, 13.75], [0.02, 5.46, 14.43], [-4.28, 2.74, 14.57], [2.15, 5.43, 16.13], [-2.13, 2.71, 16.22], [-4.3, 4.09, 16.94], [0.02, 6.9, 16.91], [-2.17, 4.13, 18.29], [2.11, 6.8, 18.42], [-0.03, 5.5, 18.95], [-4.22, 2.69, 19.36], [-3.74, 3.88, 33.01], [-2.17, 5.31, 33.74], [-0.65, 6.19, 32.41], [-2.11, 2.78, 32.1], [-0.52, 5.37, 30.4], [-5.28, 3.71, 30.08], [1.1, 5.87, 28.87], [-3.64, 2.6, 28.87], [-5.32, 3.71, 27.63], [-0.42, 5.34, 27.3], [-2.57, 2.6, 25.74], [0.04, 6.43, 25.4], [-4.26, 3.13, 24.17], [-1.5, 5.34, 24.17], [0.0, 6.45, 22.92], [-2.61, 2.53, 22.53], [-0.66, 5.41, 21.08], [-5.62, 4.09, 21.02], [-2.66, 9.34, 33.01], [-5.38, 5.31, 33.74], [-3.87, 6.19, 32.41], [-1.04, 8.24, 32.1], [-3.73, 5.37, 30.4], [-4.21, 9.17, 30.08], [-2.11, 5.87, 28.87], [-2.57, 8.06, 28.87], [-4.25, 9.17, 27.63], [-3.63, 5.34, 27.3], [-1.49, 8.06, 25.75], [-3.17, 6.44, 25.43], [-3.19, 8.6, 24.19], [-4.7, 5.33, 24.23], [-3.21, 6.46, 22.97], [-1.58, 8.1, 22.59], [-3.71, 5.22, 21.21], [-3.89, 9.71, 21.4], [2.69, 3.88, 33.01], [-4.31, 10.77, 33.74], [-7.08, 6.19, 32.41], [-4.25, 8.24, 32.1], [-6.94, 5.37, 30.4], [1.14, 3.71, 30.08], [-5.32, 5.87, 28.87], [-5.78, 8.06, 28.87], [1.1, 3.71, 27.63], [-6.84, 5.34, 27.3], [-4.7, 8.08, 25.75], [-6.38, 6.44, 25.38], [2.16, 3.15, 24.19], [-7.89, 5.35, 24.13], [-6.43, 6.52, 22.84], [-4.75, 8.09, 22.63], [-6.79, 5.82, 20.68], [0.99, 4.09, 21.02], [-0.52, 3.88, 33.01], [1.04, 5.31, 33.74], [2.56, 6.19, 32.41], [1.1, 2.78, 32.1], [2.7, 5.37, 30.4], [-2.07, 3.71, 30.08], [0.03, 0.41, 28.87], [-0.42, 2.6, 28.87], [-2.11, 3.71, 27.63], [2.79, 5.34, 27.3], [0.64, 2.59, 25.75], [-1.03, 0.99, 25.4], [-1.1, 3.14, 24.16], [1.74, 5.34, 24.18], [-1.02, 0.98, 22.9], [0.58, 2.7, 22.63], [2.8, 5.29, 20.99], [-2.18, 3.79, 20.75]], "relaxed_positions_A": [[-2.14, 5.46, 6.58], [-2.14, 8.19, 6.98], [-4.28, 9.53, 7.51], [-4.28, 6.85, 7.5], [-6.42, 4.15, 9.03], [-2.14, 6.77, 9.03], [-4.28, 5.46, 9.65], [-4.28, 8.19, 9.88], [-2.14, 5.46, 11.39], [-2.14, 8.19, 11.57], [-4.28, 9.54, 12.26], [-4.28, 6.84, 12.26], [-6.42, 4.11, 13.75], [-2.14, 6.81, 13.75], [-4.3, 5.46, 14.43], [-4.3, 8.2, 14.65], [-2.14, 5.48, 16.09], [-2.16, 8.23, 16.28], [-4.28, 9.54, 17.09], [-4.31, 6.82, 17.01], [-6.37, 4.06, 18.54], [-2.12, 6.88, 18.39], [-4.19, 5.51, 19.13], [-4.26, 8.16, 19.38], [-6.42, 5.46, 6.58], [-6.42, 8.19, 6.98], [0.0, 4.07, 7.51], [0.0, 1.39, 7.5], [2.14, 4.15, 9.03], [-6.42, 6.77, 9.03], [-0.0, 0.0, 9.65], [0.0, 2.73, 9.88], [-6.42, 5.46, 11.39], [2.14, 2.73, 11.57], [0.0, 4.08, 12.26], [0.0, 1.38, 12.26], [2.14, 4.11, 13.75], [-6.42, 6.81, 13.75], [-4.28, 10.92, 14.44], [0.01, 2.72, 14.62], [-6.44, 5.47, 16.17], [-6.42, 8.16, 16.39], [-0.0, 4.09, 16.96], [-0.0, 1.35, 17.03], [2.08, 4.03, 18.54], [-6.46, 6.8, 18.64], [4.17, 5.48, 19.23], [-0.17, 2.72, 19.3], [2.14, 5.46, 6.58], [-2.14, 2.73, 6.98], [-4.28, 4.07, 7.51], [0.0, 6.85, 7.5], [-2.14, 4.15, 9.03], [2.14, 6.77, 9.03], [-0.0, 5.46, 9.65], [-4.28, 2.73, 9.88], [2.14, 5.46, 11.39], [-2.14, 2.73, 11.57], [-4.28, 4.08, 12.26], [0.0, 6.84, 12.26], [-2.14, 4.11, 13.75], [2.14, 6.81, 13.75], [0.01, 5.46, 14.43], [-4.29, 2.73, 14.61], [2.15, 5.42, 16.14], [-2.14, 2.72, 16.24], [-4.3, 4.1, 17.0], [0.01, 6.87, 16.98], [-2.18, 4.15, 18.34], [2.11, 6.78, 18.42], [-0.04, 5.49, 19.06], [-4.19, 2.67, 19.4], [-3.75, 3.9, 33.09], [-2.18, 5.33, 33.82], [-0.67, 6.21, 32.48], [-2.12, 2.8, 32.18], [-0.53, 5.39, 30.48], [-5.3, 3.73, 30.16], [1.09, 5.89, 28.94], [-3.65, 2.62, 28.94], [-5.33, 3.73, 27.71], [-0.43, 5.36, 27.37], [-2.58, 2.62, 25.82], [0.02, 6.47, 25.48], [-4.3, 3.16, 24.23], [-1.5, 5.36, 24.26], [0.01, 6.48, 23.02], [-2.63, 2.58, 22.61], [-0.49, 5.31, 21.22], [-5.57, 4.03, 21.02], [-2.68, 9.36, 33.09], [-5.39, 5.33, 33.82], [-3.88, 6.21, 32.48], [-1.05, 8.26, 32.18], [-3.74, 5.39, 30.48], [-4.23, 9.19, 30.16], [-2.12, 5.89, 28.94], [-2.58, 8.08, 28.94], [-4.26, 9.19, 27.71], [-3.65, 5.36, 27.37], [-1.5, 8.08, 25.83], [-3.2, 6.47, 25.51], [-3.21, 8.62, 24.27], [-4.71, 5.35, 24.28], [-3.19, 6.47, 23.06], [-1.62, 8.12, 22.65], [-3.66, 5.24, 21.28], [-3.86, 9.63, 21.42], [2.67, 3.9, 33.09], [-4.32, 10.79, 33.82], [-7.09, 6.21, 32.48], [-4.26, 8.26, 32.18], [-6.95, 5.39, 30.48], [1.12, 3.73, 30.16], [-5.33, 5.89, 28.94], [-5.79, 8.08, 28.94], [1.09, 3.73, 27.71], [-6.86, 5.36, 27.37], [-4.72, 8.11, 25.83], [-6.4, 6.47, 25.47], [2.13, 3.17, 24.27], [-7.89, 5.36, 24.21], [-6.42, 6.52, 22.96], [-4.74, 8.08, 22.69], [-6.76, 5.77, 20.79], [1.14, 3.96, 20.99], [-0.54, 3.9, 33.09], [1.03, 5.33, 33.82], [2.54, 6.21, 32.48], [1.09, 2.8, 32.18], [2.68, 5.39, 30.48], [-2.09, 3.73, 30.16], [0.02, 0.43, 28.94], [-0.44, 2.62, 28.94], [-2.12, 3.73, 27.71], [2.78, 5.36, 27.37], [0.62, 2.62, 25.83], [-1.04, 1.02, 25.48], [-1.11, 3.17, 24.23], [1.73, 5.36, 24.25], [-1.03, 1.02, 23.0], [0.6, 2.69, 22.68], [2.87, 5.31, 21.13], [-2.15, 3.81, 20.8]], "largest_force_eV_per_A": 0.032}, "run_times": ["structure search with the learned potential PET-MAD and D3 (144 atoms): 358 s on 16 vCPUs (AMD EPYC).", "r²SCAN+rVV10 relaxation of a slab in our DFT code, 7 runs (72 to 144 atoms): 55 to 675 s each on 16 vCPUs (AMD EPYC).", "r²SCAN+rVV10 single point of a slab in our DFT code, 3 runs (144 atoms): 245 to 281 s each on 60 vCPUs (AMD EPYC, Intel Xeon).", "r²SCAN+rVV10 single point of a slab in our DFT code, 4 runs (72 atoms): 69 to 117 s each on 16 vCPUs (AMD EPYC)."]}